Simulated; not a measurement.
{"formula": "Ca2GaSn4", "space_group": "I4/mmm", "property": "Mössbauer parameters", "of": {"nucleus": "119Sn"}, "method": {"name": "r²SCAN", "program": "dft", "known_error": "In our tests its isomer shifts missed 27 measured ones by 0.12 mm/s on average, and its splittings were typically a quarter off, and too large for tin(II)."}, "notes": ["The parameters are for atoms at rest. Velocities are for the γ ray of 23.87 keV. The splitting has the sign of eQVzz, for the excited level's tabulated quadrupole moment Q of −132 mb (Stone, IAEA, INDC(NDS)-0833, 2021).", "The isomer shift is against CaSnO₃ or SnO₂, from the density at the nucleus by a straight line that is fitted to the measured shifts of 27 sites. How well it ranks similar crystals hasn't been tested.", "Spin–orbit coupling is left out, which can move the gradients at and beside Sn. In our tests it moved some heavy elements' by next to nothing, and Bi's in Bi₂Se₃ by over half.", "Where the asymmetry is near 1, the signs and Vzz's axis say little.", "The remaining notes are on the crystal's structure and ground state.", "r²SCAN puts grey tin, the reference for Sn, about 0.1 eV per atom too far below white tin, the metal (against the real difference in Mehl et al., arXiv:2010.07168). So a metal's formation energy can be about 0.1 eV too high for each Sn atom, as our fit to measured intermetallics also finds, with a wide scatter. That changes its energy above the hull only where elemental Sn is a competing phase."], "structure": {"cell": {"a": 6.227, "c": 9.953}, "sites": [["Ca", "4c", 0, 0.5, 0], ["Ga", "2a", 0, 0, 0], ["Sn", "8f", 0.25, 0.25, 0.25]], "relaxed_in": "r²SCAN", "starting_structure": "a calculated one from the Alexandria database"}, "values": {"sites": {"Sn": {"isomer_shift_mm_per_s": 2.31, "quadrupole_splitting_mm_per_s": 1.24, "Vzz_1e21_V_per_m2": 12.9, "asymmetry": 1.0}}}, "ground_state": {"method": "r²SCAN", "program": "dft", "energy_above_hull_meV_per_atom": 140, "magnetic_order": "none"}, "notes_on_the_results": {"notes": ["At Sn, a coarser mesh of k-points changes the quadrupole splitting by 0.06 mm/s.", "At Sn the asymmetry is so near 1 that the quadrupole splitting and Vzz have no sign.", "By Löwdin's projections, Sn's valence shell holds 1.47 s and 2.69 p electrons, of which the p orbital along the axis of Vzz holds 1.06 electrons, and the two across it 0.81 each on average. These counts move charge from anions to cations, so they compare only between sites with like neighbours, and to about 0.03 electron. In our tests such counts followed large changes of a gradient, but not always those of about 10%. In a few test crystals an s electron was worth about +3.6 mm/s of shift, and a p electron −0.4."]}, "run_times": {"this_property": ["r²SCAN single point with electric field gradients (7 atoms, 13×13×13 k-mesh): 12 s on 16 vCPUs (AMD EPYC).", "r²SCAN single point with electric field gradients (7 atoms, 10×10×10 k-mesh): 20 s on 4 vCPUs (AMD EPYC).", "r²SCAN single point (7 atoms, 8×8×8 k-mesh): 16 s on 4 vCPUs (Intel Xeon).", "Together these used 5.6 vCPU-minutes."]}}